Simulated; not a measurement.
{"formula": "Ta4C2N", "space_group": "R-3m", "property": "relaxed structure and formation energy", "method": {"name": "r²SCAN", "program": "dft", "known_error": "On alloys and other crystals with few anions or none in our tests, it missed measured formation enthalpies by 0.05 eV per atom and volumes by 1.5% on average. Its competing phases and elements may have used any of our builds. Put on one zero, their energies agreed within 0.13 meV per atom in nine of ten, but about one magnetic run in fifty ended in another state."}, "notes": ["A learned potential took the relaxation's first steps, and DFT finished it. No distortion of lower symmetry was looked for, except any that an order of spins or orbitals brings, so the crystal may be unstable against one.", "The values with spin–orbit coupling rest on a further run, with no atom moved. All the others leave it out.", "The hull is built from a list of measured and predicted phases of these elements, in the same method. Most of those were relaxed by a learned potential and then loosely by DFT, which in a few left the potential's cell as it was.", "In our tests the cohesive energies of 22 transition metals missed by 0.4 eV per atom on average, and a compound carries its elements' errors in proportion.", "The states at the Fermi level are averaged over about 0.1 eV.", "A label such as Ta1 counts that element's sites, in the structure's order.", "The formation energy is relative to bcc Ta, graphite and N₂ molecules.", "Our list of phases has no other structure of this formula, so none was compared."], "structure": {"cell": {"a": 3.136, "c": 30.107}, "sites": [["Ta", "6c", 0, 0, 0.125], ["Ta", "6c", 0, 0, 0.2878], ["C", "6c", 0, 0, 0.4193], ["N", "3a", 0, 0, 0]], "relaxed_in": "r²SCAN", "before_relaxation": {"source": "a calculated one from the Alexandria database", "space_group": "R-3m", "cell": {"a": 3.151, "c": 30.292}, "sites": [["Ta", "6c", 0, 0, 0.1249], ["Ta", "6c", 0, 0, 0.288], ["C", "6c", 0, 0, 0.4194], ["N", "3a", 0, 0, 0]]}}, "values": {"formation_energy_eV_per_atom": -0.816, "energy_above_hull_meV_per_atom": 79, "cohesive_energy_eV_per_atom": 8.22, "band_gap_eV": 0.0, "states_at_fermi_level_per_eV_per_atom": 0.29, "unenhanced_sommerfeld_coefficient_mJ_per_K2_per_mol_of_atoms": 0.67, "density_g_per_cm3": 14.8, "volume_Å3_per_atom": 12.21, "magnetic_order": "none", "formation_energy_with_spin_orbit_eV_per_atom": -0.815, "band_gap_with_spin_orbit_eV": 0.0, "states_at_fermi_level_with_spin_orbit_per_eV_per_atom": 0.28, "dimensions_of_bonding": 3, "is_polar": false, "nearest_neighbours_Å": {"Ta–C": 2.16, "Ta–N": 2.27}, "neighbours": {"Ta1": "3 C at 2.16 Å and 12 Ta (3 at 3.00, 3 at 3.10 and 6 at 3.14 Å)", "Ta2": "3 C at 2.18 Å, 3 N at 2.27 Å and 12 Ta (3 at 3.00, 6 at 3.14 and 3 at 3.29 Å) [TaC₃N₃ octahedron]", "C": "6 Ta (3 at 2.16 and 3 at 2.18 Å)", "N": "6 Ta at 2.27 Å"}, "lowest_mixture_of_other_formulas": [{"formula": "Ta4C3", "space_group": "R-3m", "share_of_atoms": 0.5, "formation_energy_eV_per_atom": -0.715, "structure_is_from": "our own calculations"}, {"formula": "TaN", "space_group": "P-62m", "share_of_atoms": 0.286, "formation_energy_eV_per_atom": -1.359, "structure_is_from": "the Materials Project"}, {"formula": "Ta2C", "space_group": "P-3m1", "share_of_atoms": 0.214, "formation_energy_eV_per_atom": -0.698, "structure_is_from": "the Materials Project"}], "energy_above_that_mixture_meV_per_atom": 79}, "notes_on_the_results": {"notes": ["Through its 3 C, Ta1 shares edges with 3 Ta, and corners with 9 Ta (Ta–C–Ta 93 to 179°). Through its 3 C and 3 N, Ta2 shares edges with 12 Ta, and corners with 6 Ta (Ta–C/N–Ta 179 to 180°).", "No lower state came from starting with parallel spins."]}, "run_times": {"relaxation_and_ground_state": ["The learned potential PET-MAD, first guess at the structure, which DFT may not use (7 atoms): 11 s on 4 vCPUs (AMD EPYC).", "r²SCAN single point, 5 runs (7 atoms): from 5 s (121 k-points, spin-polarised) to 11 s (432 k-points, spin-polarised, light settings) on 4 vCPUs, summing to 37 s.", "r²SCAN relaxation, 2 runs (7 atoms): 9 s (432 k-points, 5 steps) and 13 s (1,024 k-points, 4 steps) on 4 vCPUs (Intel Xeon 6975P-C).", "r²SCAN single point with band energies (7 atoms, 675 k-points, bands at 276 k-points): 10 s on 4 vCPUs (AMD EPYC 9R45).", "r²SCAN single point with density of states (7 atoms, 256 k-points, 2,048-point k-mesh for the density of states): 14 s on 4 vCPUs (Intel Xeon Platinum 8259CL).", "r²SCAN+SOC single point with density of states (7 atoms, 256 k-points, 2,048-point k-mesh for the density of states): 17 s on 4 vCPUs (AMD EPYC 9R45).", "Together these used 7.4 vCPU-minutes."]}}